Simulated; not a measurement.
{"formula": "RhIr2", "space_group": "P4/mmm", "property": "orbital make-up of the electronic states", "method": {"name": "r²SCAN, with Löwdin's projections of the states", "program": "our DFT code", "known_error": "In our tests on 61 crystals, our DFT code and VASP agreed within 0.05 eV on a centre and 1 point on a share nine times in ten, but another choice of orbitals often changes a share by 10 to 60% of itself, and typically moves a centre by 0.1 eV, or by 0.3 for an early metal's d and 0.7 for a metal's p."}, "notes": ["Our DFT code projects the states on free atoms' orbitals, made orthogonal by Löwdin's method, and our own script averages over energy, so counts and shares are approximate.", "A shell's centre is the mean energy of the middle 80% of its filled states, over all its element's atoms, and its marks are the means around their 10% and 90% points. Its count includes its share of the bonds, so a formally empty shell has one too.", "Energies are from the Fermi level, and states are counted down to −12 eV. A shell may have gaps between its marks, so its centre is a mean and needn't be a level. Weight in a distant band can pull a mark far out, and the centre too.", "Densities of states are of both spins, and are converged to about 5%, except beside narrow peaks and in dips. Those at the Fermi level are averaged over about 0.1 eV, so beside a steep edge they take in its tail.", "The rest of the states lies in shells that aren't named, such as most elements' outer s, or in no orbital, as between the atoms. Most metals' empty p shells aren't projected on, so their neighbours' counts and shares take in part of that weight.", "These states are calculated without spin–orbit coupling, which would split Ir 5d."], "caution": "The crystal's structure or ground state is in some doubt; see the notes after the results.", "values": {"filled_shells": {"Rh 4d": {"electrons_per_atom": 8.1, "centre_eV": -3.37, "lower_mark_eV": -6.1, "upper_mark_eV": -0.9}, "Ir 5d": {"electrons_per_atom": 7.8, "centre_eV": -3.87, "lower_mark_eV": -6.8, "upper_mark_eV": -0.9}}, "states_at_the_fermi_level_per_eV_per_atom": 0.98, "mean_states_per_eV_per_atom_in_ranges_from_the_fermi_level": {"−1.5 to 0 eV": 0.98, "−0.3 to 0 eV": 0.94, "0 to 0.3 eV": 1.1, "0 to 1.5 eV": 1.08}, "shares_at_the_fermi_level_percent": {"Ir 5d": 61, "Rh 4d": 34, "the rest": 5}, "states_at_the_fermi_level_per_eV_per_atom_of_its_element": {"Rh 4d": 1.0, "Ir 5d": 0.9}}, "structure": {"cell": {"a": 2.707, "c": 11.491}, "sites": [["Rh", "2g", 0, 0, 0.3344], ["Ir", "1a", 0, 0, 0], ["Ir", "1d", 0.5, 0.5, 0.5], ["Ir", "2h", 0.5, 0.5, 0.1663]], "relaxed_in": "r²SCAN", "starting_structure": "a calculated one from the Alexandria database"}, "ground_state": {"method": "r²SCAN", "program": "our DFT code", "energy_above_hull_meV_per_atom": 13, "magnetic_order": "none"}, "notes_on_the_results": {"notes": ["Within 1.5 eV of the Fermi level the density of states, per eV and atom and averaged over about 0.1 eV, is highest (1.47) at +0.60 eV. Within 1.5 eV of the Fermi level it is lowest (0.37) at the upper end of that range.", "The remaining notes are on the crystal's structure and ground state.", "The crystal lies 13 meV per atom above another structure of this formula, one from Alexandria in space group Immm."]}, "run_times": {"this_property": ["Our DFT code, r²SCAN single point with density of states (6 atoms, 507 k-points, 3,456-point k-mesh for the density of states): 41 s on 4 vCPUs (Intel Xeon)."]}}